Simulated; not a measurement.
{"formula": "Mn4FeZnN2", "space_group": "P-6m2", "property": "Bader charges", "method": {"name": "r²SCAN, with Bader's analysis of the density", "program": "our DFT code", "known_error": "In our tests on over 100 crystals, our DFT code's and VASP's mean charges of an element differed by 0.01 e in the median, and by about 0.3 e at most, in perchlorates, where our DFT code's match a calculation with all the electrons."}, "notes": ["Sites are numbered by element in the order of the structure's list, and are given only where an element's atoms differ by 0.05 e or more.", "A Bader charge is not an oxidation state: in a salt it's usually smaller, and in an alloy it also counts how the atoms share the space.", "Our own script averages the atoms' charges, and gives any maximum of the density on a bond between two like atoms of a non-metal or metalloid to those atoms.", "Electrons between the atoms, as in an electride, count as an atom's unless the density has a maximum there.", "The remaining notes are on the crystal's structure and ground state.", "r²SCAN can give a metal moments that are too large, or that the real one lacks, and can choose the wrong order.", "r²SCAN's large moments on Mn made several metals' volumes over 5% too large in our tests.", "r²SCAN puts the magnetic metals Cr, Fe and Co too low in energy beside many of their compounds, so this crystal's energy above the hull may be too high."], "caution": "The crystal's structure or ground state is in some doubt; see the notes after the results.", "values": {"mean_charges_e": {"Mn": 0.86, "Fe": -0.15, "Zn": -0.26, "N": -1.51}, "charges_of_unlike_sites_e": {"Mn1": 0.9, "Mn2": 0.82}, "mean_basin_volumes_Å3": {"Mn": 10.5, "Fe": 14.6, "Zn": 15.6, "N": 9.5}}, "structure": {"cell": {"a": 2.84, "c": 13.019}, "sites": [["Mn", "2g", 0, 0, 0.3356], ["Mn", "2h", "1/3", "2/3", 0.1567], ["Fe", "1a", 0, 0, 0], ["Zn", "1d", "1/3", "2/3", 0.5], ["N", "2i", "2/3", "1/3", 0.2457]], "relaxed_in": "r²SCAN", "starting_structure": "a calculated one from the Open Quantum Materials Database"}, "ground_state": {"method": "r²SCAN", "program": "our DFT code", "energy_above_hull_meV_per_atom": 118, "magnetic_order": "antiferromagnetic"}, "notes_on_the_results": {"notes": ["The remaining notes are on the crystal's structure and ground state.", "In its magnetic order, a distortion shifts atoms by up to 0.06 Å, which is averaged out in the structure that is given."]}, "run_times": {"this_property": ["Our DFT code, r²SCAN single point with Bader charges (16 atoms, 648 k-points, spin-polarised): 67 s on 16 vCPUs (AMD EPYC)."]}}